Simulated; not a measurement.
{"formula": "MnO2", "space_group": "R-3m", "property": "orbital make-up of the electronic states", "method": {"name": "r²SCAN+U+rVV10 (U = 1.7 eV on Mn), with Löwdin's projections of the states", "program": "our DFT code", "known_error": "In our tests on eleven compounds of Cr to Ni, VASP's U, which acts on other orbitals than our DFT code's, gave the d states 1 to 9 points more of the valence edge, in one made the lowest empty state another band's, and moved the d states' centre up by up to 0.4 eV and the anion's p down by up to 0.6 in the five where those were compared, while another choice of orbitals often changes a share by 10 to 60% of itself."}, "notes": ["Our DFT code projects the states on free atoms' orbitals, made orthogonal by Löwdin's method, and our own script averages over energy, so counts and shares are approximate.", "A shell's centre is the mean energy of the middle 80% of its filled states, over all its element's atoms, and its marks are the means around their 10% and 90% points. Its count includes its share of the bonds, so a formally empty shell has one too.", "What a shell has below the lowest energy that is counted, as in the 2s bands of N, O and F, is left out, so its count can be short.", "Energies are from the valence-band top, and states are counted down to −12 eV. A shell may have gaps between its marks, so its centre is a mean and needn't be a level. Weight in a distant band can pull a mark far out, and the centre too.", "The U lowers the filled states of the shell that it acts on and raises the empty ones, so these figures depend on its size.", "The shares of the highest filled and the lowest empty state are means over any states that are degenerate with them. Those within 0.3 eV can differ, since a flatter band nearby can outweigh that state.", "The rest of the states lies in shells that aren't named, such as most elements' outer s, or in no orbital, as between the atoms. Most metals' empty p shells aren't projected on, so their neighbours' counts and shares take in part of that weight.", "The remaining notes are on the crystal's structure and ground state.", "In our tests on oxides, the gap in r²SCAN with a U missed measured ones by 0.5 eV on average, and was about as often too wide as too narrow.", "r²SCAN+U+rVV10 can choose the wrong magnetic order, or give one to a crystal that really has none."], "caution": "The crystal's structure or ground state is in some doubt; see the notes after the results.", "structure": {"cell": {"a": 2.865, "c": 13.233}, "sites": [["Mn", "3a", 0, 0, 0], ["O", "6c", 0, 0, 0.2619]], "relaxed_in": "r²SCAN+U+rVV10 (U = 1.7 eV on Mn)", "starting_structure": "a calculated one from the Open Quantum Materials Database"}, "values": {"filled_shells": {"Mn 3d": {"electrons_per_atom": 4.8, "centre_eV": -3.84, "lower_mark_eV": -6.0, "upper_mark_eV": -1.4}, "O 2p": {"electrons_per_atom": 4.8, "centre_eV": -2.86, "lower_mark_eV": -5.3, "upper_mark_eV": -0.7}}, "shares_within_0.3_eV_of_the_valence_band_top_percent": {"O 2p": 84, "Mn 3d": 14, "the rest": 2}, "shares_within_0.3_eV_of_the_conduction_band_bottom_percent": {"Mn 3d": 55, "O 2p": 37, "the rest": 8}, "shares_of_the_highest_filled_state_percent": {"O 2p": 72, "Mn 3d": 24, "the rest": 3}, "shares_of_the_lowest_empty_state_percent": {"Mn 3d": 58, "O 2p": 33, "the rest": 9}, "other_spins_edge_below_the_valence_band_top_eV": 0.17, "other_spins_edge_above_the_conduction_band_bottom_eV": 0.63, "top_and_bottom_have_opposite_spins": false}, "ground_state": {"method": "r²SCAN+U+rVV10", "program": "our DFT code", "energy_above_hull_meV_per_atom": 71, "magnetic_order": "ferromagnetic", "kind_of_order_is_decided_in_this_method": false}, "notes_on_the_results": {"notes": ["The remaining notes are on the crystal's structure and ground state.", "The crystal's relaxation began in space group C2/m with 3 atoms in the primitive cell, and ended within 0.03 Å of the higher symmetry of space group R-3m.", "The crystal lies 71 meV per atom above another structure of this formula, a measured one (COD 1514234) in space group P4_2/mnm.", "The magnetic order is undecided, since the lowest states are too close to rank with confidence.", "The gap depends on the order: in r²SCAN+U+rVV10 and on the same k-points, another state, with opposed spins and no net moment, has a gap that is 0.24 eV wider."]}, "run_times": {"this_property": ["Our DFT code, r²SCAN+U+rVV10 single point with density of states (3 atoms, 10×10×10 k-mesh, 23×23×23 k-mesh for the density of states, spin-polarised): 15 s on 16 vCPUs (Intel Xeon)."]}}